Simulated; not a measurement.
{"formula": "OsO4", "space_group": "C2/c", "property": "an error bar on a formation energy", "method": {"name": "BEEF-vdW's ensemble, starting from the crystal as relaxed in r²SCAN+rVV10", "program": "VASP 6.6.1", "settings": {"compare": "elements"}, "run_in": "BEEF-vdW", "as_run": ["Energies in BEEF-vdW, by VASP. Each spread is one standard deviation over its ensemble of functionals, with the structures and densities held.", "The crystal was relaxed again in BEEF-vdW, without spin, as its ground state had no moments, and its volume grew by 26.5%."], "by_quantity": ["formation energy: BEEF-vdW, with its ensemble's spread"], "in_general": "The crystal, its elements and competing phases are relaxed in BEEF-vdW, which has an ensemble of variants (Wellendorff et al., 2012). All variants are GGAs with the same dispersion, so their spread misses shared errors. Of our 124 nonmagnetic compounds, 65% had a measured enthalpy within one spread. BEEF-vdW's formation enthalpies averaged 0.18 eV per atom too shallow for insulators, 0.12 for carbides, nitrides and borides, and about right for intermetallics. VASP gives the energies, their parts, forces and stresses, and ASE makes the ensemble's members from the parts. Our own scripts step the structures to their minima, take differences between phases, and work out the members' spread and shares.", "caveats": ["An early structure has it in C2. This is the later one, in C2/c."]}, "notes": ["Energies in BEEF-vdW, by VASP. Each spread is one standard deviation over its ensemble of functionals, with the structures and densities held.", "It wasn't set against any competing phase."], "structure": {"cell": {"a": 9.172, "b": 4.332, "c": 8.329, "beta": 116.58}, "sites": [["Os", "4e", 0, 0.2453, 0.25], ["O", "8f", 0.1186, 0.0182, 0.4267], ["O", "8f", 0.1199, 0.4722, 0.1921]], "relaxed_in": "r²SCAN+rVV10", "starting_structure": "a calculated one from the Materials Project"}, "values": {"formation_energy_in_BEEF-vdW_in_eV_per_atom": "-1.054 (relaxed again to a b axis 9% longer than its ground state's)", "spread_of_the_formation_energy_over_BEEF-vdW's_ensemble_in_eV_per_atom": "0.195 (relaxed again to a b axis 9% longer than its ground state's)"}, "notes_on_the_results": {"notes": ["The crystal was relaxed again in BEEF-vdW, without spin, as its ground state had no moments, and its volume grew by 26.5%.", "Formation energy: −1.054 eV per atom, with a spread of 0.195, from hcp Os (space group P6_3/mmc) and O₂ molecules.", "In BEEF-vdW the crystal relaxed again to a b axis 9% longer than its ground state's. So a difference from a value for the ground state's structure may be partly the structure's."], "on_the_method": {"uncertainty_of_the_calculation": {"formation energy": "0.2 eV per atom"}}}, "run_times": {"this_calculation": ["VASP, BEEF-vdW single point (10 atoms, 50 k-points, light settings): 30 s on 16 vCPUs (AMD EPYC).", "The learned potential PET-OMat, finite-difference Hessian to precondition DFT's relaxation, 3 runs (10 atoms): 7 to 8 s each on 4 vCPUs (AMD EPYC), summing to 22 s.", "VASP, BEEF-vdW relaxation, 3 runs (10 atoms): from 1.9 min (30 k-points, 3 steps) to 6.5 min (50 k-points, 9 steps) on 16 vCPUs (AMD EPYC), summing to 12 min.", "VASP, BEEF-vdW single point with its error ensemble, 3 runs: from 30 s (2 atoms, 4,332 k-points) to 4.4 min (2 atoms, 1 k-point, spin-polarised) on 16 vCPUs, summing to 6.5 min.", "Together these used 5.2 vCPU-hours."]}}